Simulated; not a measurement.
{"film": "amorphous In–Zn oxide (In:Zn = 5:1)", "defect": "one added H", "series": "Added H atoms in amorphous In–Zn oxide (In:Zn = 5:1), from site to site", "method": "Plane-wave PAW DFT in our DFT code, at the one k-point (¼, ¼, ¼) and at the film's own fixed lattice. r²SCAN found the structures, with the middle of a smooth cutoff at 330 eV in the searches and then at 540 eV. HSE06, DD-PBE0 and HISS are single points at those structures, at 510 eV. DD-PBE0 has 1/ε∞ = 0.244 of exact exchange, by the film's calculated ε∞, and HISS is a double range-separated hybrid. An even number of electrons was relaxed without spin, and then tested for a lower magnetic state in r²SCAN, but in the hybrids only at saddles with a narrow gap. \"HSE06, relaxed\" is no single point, but has each structure converged again in HSE06. At each charge DFT relaxed starting structures about the site, and for a full shell that stayed there a learned potential proposed more. The lowest form at the site was taken, which needn't be the lowest in the cell. Where hops were searched, it then settled, step by step, into any lower minimum that it reaches with its electrons kept, either over less than 0.2 eV or, if that minimum is no hop away, by a way no higher than its lowest hop. Values are for the settled form unless they say otherwise. H was searched throughout one sphere, of radius 3.5 Å about an O, so its forms lie at different places. At +1 it's a hydroxyl. At −1 it was searched as H⁻ on metal, and separately as a hydroxyl beside two electrons that metals trap within 4.2 Å of the H, and a level takes the lower of those in each method unless it says otherwise. That second search mostly began by drawing two metals together as the O between them made way. It had no learned potential, hops or settling, so how fast its form arises is unknown, and charge 0 wasn't started from it. A hop moves an O or H by over 1.5 Å to another site, or changes what an H is bonded to. It keeps any trapped electrons at every minimum and saddle on its way, and in r²SCAN has a barrier back of at least 0.15 eV. Its barrier is r²SCAN's highest saddle over the start, with no zero-point energy or correction for images. Where it has several, those within 0.1 eV of that one were tested too, and some lower ones, as where its prefactor is large. Its rate adds the waiting time over any of them that lengthens the wait by a quarter or more in some method. An untested one may still be the slowest. A rate is along that one way, and counts no time in any minimum but the start. A hop's end may fall further. A single hop may be undone, so these aren't the activation energies of diffusion. Climbing-image nudged elastic bands (NEBs) ran towards the likeliest neighbouring minima. A saddle was sought at each hump, and any that converged was relaxed down both sides, until saddles, or NEBs with no hump, joined the two ends, or a few rounds had run. The lowest hops found are given, with each sort of end in turn. Rates are from harmonic transition-state theory with quantum modes and no thermal expansion, times Skodje and Truhlar's tunnelling factor for a parabolic barrier. A prefactor is one saddle's rate divided by exp(−barrier/kT), so it includes the zero-point energy, which the barrier leaves out. Every method's rate has r²SCAN's prefactor, in which any other mode within 15 cm⁻¹ of zero counts as 15. The modes are the whole cell's, at the lower cutoff. Structures and charges are r²SCAN's. In, Ga and Zn count as bonded to O within 2.65, 2.35 and 2.5 Å, and to H within 2.45, 2.2 and 2.25. A bond to O is broken or made if it passes that by 0.15 Å on both sides. Coordinates are in Å from the O, the vacant site, the H or the middle of two H.", "film's_making": "The film is modelled by 7 cubic, periodic and stoichiometric cells of 174 atoms, with no surface and no hydrogen of their own. A learned potential cooled each from a melt, at 30 K/ps from 1,900 to 700 K, at no pressure. Most compositions were cooled more slowly, but those like this one then tend to crystallise. 1 more of this film's cells was dropped for beginning to crystallise. r²SCAN relaxed the cells to zero pressure, though a cube keeps a shear stress of about 1 GPa, and aged them: it put a vacancy (neutral, and +2) or a proton at each O, or a hydride beside each metal atom, relaxed, undid that and relaxed again, and kept any form that was over 0.04 eV lower with no O–O or metal–metal bond. A wider search can still find lower ones. A sputtered or ALD film isn't made so, and its structure may differ.", "known_errors": "At 34 sites r²SCAN's search was repeated with twice the effort and another seed. Of their 50 lowest barriers, 37 stayed within 0.05 eV. The rest moved by a median of 24%, and three several-fold, mostly as the defect began in another form. At the full cutoff and with opposite finite differences, 12 hops' r²SCAN prefactors moved by 0.08 of a decade (root mean square; 20%), but the harmonic approximation itself wasn't tested. Converged again in cells eight times as large, in r²SCAN at the lower cutoff, 61 barriers moved by 0.10 eV (root mean square; 12% of their mean), and most where the defect rearranges the film widely. Nine more had saddles whose filled level lay over r²SCAN's conduction edge or within 0.3 eV of it, and at least four of those ionised. Even with their electrons kept at the defect, the nine fell by 25% on average (17% in HSE06 at those structures), and two by over 75%. At the same structures, 31 r²SCAN barriers differed in VASP by 0.05 eV (root mean square; 6%). Against the RPA at the same structures, 36 barriers of defects with H were on average 12% lower in r²SCAN, and 7 to 8% in HSE06 and DD-PBE0, while HISS's scattered by 12%. For 24 of bare vacancies, the root mean square difference was 5% in HSE06 and DD-PBE0, 10% in r²SCAN and 14% in HISS. ", "lab_check": "We found no measurement of single hops in a film, or of H⁻'s, so only H⁺'s long-range diffusion was tested. For H⁺ in crystalline In₂O₃, HSE06's diffusivity at 450 °C was 6 times the measured one, within our bar of 30 times, but its activation energy was 44% (0.21 eV) too high, which misses our bar of 25%. In amorphous InGaZnO₄, HSE06's diffusivity (a geometric mean of eight cells) was off from four measured ones by a factor of 12 (from the logarithms' root mean square), within the bar of 30, being about 12 times too low at 100 °C and 19 times too high at 400. Its activation energy was 54% (0.44 eV) over the slope through those four, which misses the bar of 25%, and the other methods' were 46 to 68% over. The search was widened after the first comparison, in which HSE06 had a factor of 14 and 61%. The four are from one study, by way of a later paper's figure, of films rich in H whose ratio we took to be 1:1:1, and don't lie on one line: deuterium's slope up to 200 °C is 0.89 eV, and H's from 300 °C is 1.29. In crystalline ZnO, where we set no bar as measured slopes disagree, HSE06's diffusivity at 300 °C was about 85 times two measured ones, which traps may lower. Models of films' anneals and transistors' drift that were built on like calculations have missed their tests against measurements.", "cell": {"atoms": "In60 Zn12 O102", "side_Å": 13.31, "film's_density_g/cm³": 6.63}, "site": "cell 2, site 136, an O that was chosen at random, apart from its cell's others", "charges": [{"charge": "+1", "start": {"hydrogen_is": "a hydroxyl", "hydrogen": [{"nearest_O_Å": 1.007, "next_O_Å": 1.65, "between_those_O_Å": 2.65, "nearest_O's_metals": "In at 2.24 Å (6 O), In at 2.27 Å (6 O), In at 2.33 Å (6 O)", "Bader_charge_e": 0.59}]}, "search": "28 relaxations at neighbouring places, 65 NEBs and 75 saddles", "hops": [{"hop": "the proton moves to another O", "saddles_on_the_way": 2, "at_the_highest": "H turns on its O", "H_moves_Å": [3.16], "film's_change": {"furthest_move": "O by 0.55 Å", "move_over_0.5_Å": "1 O", "bonds_made": "1 Zn–O"}, "saddle": {"its_unstable_mode_moves_most": "H", "hydrogen": [{"nearest_O_Å": 0.983, "next_O_Å": 1.92, "between_those_O_Å": 2.75, "nearest_O's_metals": "Zn at 2.03 Å (4 O), Zn at 2.12 Å (4 O), In at 2.35 Å (5 O)", "Bader_charge_e": 0.57}], "atoms_within_3.5_Å_of_the_moving_H_xyz": "H 0.00 0.00 0.00; O 0.41 -0.88 0.17; O 0.40 1.87 0.11; Zn -1.16 -1.47 -0.98; In 1.46 0.73 1.52; O -2.26 0.25 0.76; Zn 0.10 -1.90 2.00; In -1.55 2.30 0.95; O -2.09 -0.14 -2.12; O 0.91 -0.51 3.05; In 1.97 2.24 -1.26; O 2.48 0.49 -2.16; O -1.85 -2.85 0.17; O 3.37 0.66 0.60", "imaginary_wavenumber_cm⁻¹": 132}, "end": {"hydrogen_is": "a hydroxyl", "hydrogen": [{"nearest_O_Å": 0.967, "next_O_Å": 2.52, "between_those_O_Å": 3.46, "nearest_O's_metals": "Zn at 2.02 Å (5 O), Zn at 2.18 Å (4 O), In at 2.23 Å (5 O)", "Bader_charge_e": 0.56}]}, "end_over_the_start_eV": {"r²SCAN": -0.07, "HSE06": -0.06, "DD-PBE0": -0.06, "HISS": -0.04, "HSE06, relaxed": -0.07}, "barrier_eV": {"r²SCAN": 0.46, "HSE06": 0.42, "DD-PBE0": 0.42, "HISS": 0.4}, "barrier's_range_across_methods": {"eV": 0.06, "percent_of_their_mean": 14}, "zero-point_change_eV": -0.01, "rates": {"100 °C": {"prefactor_THz": 49.0, "log10_of_the_rate_per_second": {"r²SCAN": 7.4, "HSE06": 8.0, "DD-PBE0": 8.0, "HISS": 8.3}, "range_in_decades": 0.8, "H's_rate_over_D's": 1.0}, "250 °C": {"prefactor_THz": 56.0, "log10_of_the_rate_per_second": {"r²SCAN": 9.3, "HSE06": 9.7, "DD-PBE0": 9.7, "HISS": 9.9}, "range_in_decades": 0.6, "H's_rate_over_D's": 1.0}, "400 °C": {"prefactor_THz": 61.0, "log10_of_the_rate_per_second": {"r²SCAN": 10.3, "HSE06": 10.6, "DD-PBE0": 10.6, "HISS": 10.8}, "range_in_decades": 0.4, "H's_rate_over_D's": 1.0}}, "notes": ["At the saddle, a run in relaxed HSE06 failed."]}, {"hop": "the proton moves to another O", "saddles_on_the_way": 3, "H_moves_Å": [2.0], "film's_change": {"furthest_move": "O by 0.59 Å", "move_over_0.5_Å": "2 O", "bonds_broken": "1 In–O and 1 Zn–O"}, "saddle": {"its_unstable_mode_moves_most": "H", "hydrogen": [{"nearest_O_Å": 1.182, "next_O_Å": 1.29, "between_those_O_Å": 2.42, "nearest_O's_metals": "In at 2.15 Å (5 O), In at 2.18 Å (5 O), In at 2.22 Å (6 O)", "Bader_charge_e": 0.59}], "atoms_within_3.5_Å_of_the_moving_H_xyz": "H 0.00 0.00 0.00; O 0.12 1.17 0.12; O 0.23 -1.24 0.29; In 1.29 0.17 1.67; Zn -1.31 -1.73 -0.81; O -2.54 -0.14 0.85; In 1.72 1.84 -1.14; In -1.78 1.88 1.04; Zn -0.18 -2.31 1.98; O 2.28 0.14 -2.10; O -2.32 -0.50 -2.02; O 3.15 0.25 0.69; O 0.27 2.01 -2.75; O 0.62 -1.00 3.21; O -2.74 1.91 -0.95", "imaginary_wavenumber_cm⁻¹": 982}, "end": {"hydrogen_is": "a hydroxyl", "hydrogen": [{"nearest_O_Å": 0.973, "next_O_Å": 2.3, "between_those_O_Å": 2.86, "nearest_O's_metals": "In at 2.20 Å (5 O), In at 2.23 Å (5 O), In at 2.30 Å (6 O)", "Bader_charge_e": 0.57}]}, "end_over_the_start_eV": {"r²SCAN": 0.51, "HSE06": 0.57, "DD-PBE0": 0.56, "HISS": 0.67, "HSE06, relaxed": 0.56}, "barrier_eV": {"r²SCAN": 0.78, "HSE06": 0.81, "DD-PBE0": 0.81, "HISS": 0.92, "HSE06, relaxed": 0.8}, "barrier's_range_across_methods": {"eV": 0.14, "percent_of_their_mean": 17}, "zero-point_change_eV": -0.14, "rates": {"100 °C": {"prefactor_THz": 7900.0, "log10_of_the_rate_per_second": {"r²SCAN": 5.3, "HSE06": 5.0, "DD-PBE0": 5.0, "HISS": 3.4, "HSE06, relaxed": 5.1}, "range_in_decades": 1.9, "H's_rate_over_D's": 4.1}, "250 °C": {"prefactor_THz": 2400.0, "log10_of_the_rate_per_second": {"r²SCAN": 7.8, "HSE06": 7.6, "DD-PBE0": 7.6, "HISS": 6.5, "HSE06, relaxed": 7.7}, "range_in_decades": 1.4, "H's_rate_over_D's": 2.7}, "400 °C": {"prefactor_THz": 1300.0, "log10_of_the_rate_per_second": {"r²SCAN": 9.3, "HSE06": 9.1, "DD-PBE0": 9.1, "HISS": 8.2, "HSE06, relaxed": 9.1}, "range_in_decades": 1.1, "H's_rate_over_D's": 2.1}}, "notes": ["Its prefactor is unusually large, as the modes are much softer at the saddle. The harmonic rate may be too high, or another of its saddles may limit it."]}, {"hop": "the proton moves to another O", "saddles_on_the_way": 2, "H_moves_Å": [2.15], "film's_change": {"furthest_move": "O by 1.06 Å", "move_over_0.5_Å": "2 O", "bonds_broken": "1 In–O and 1 Zn–O", "bonds_made": "1 Zn–O"}, "saddle": {"its_unstable_mode_moves_most": "H", "hydrogen": [{"nearest_O_Å": 1.189, "next_O_Å": 1.3, "between_those_O_Å": 2.41, "nearest_O's_metals": "Zn at 2.03 Å (4 O), In at 2.07 Å (5 O), In at 2.12 Å (6 O)", "Bader_charge_e": 0.61}], "atoms_within_3.5_Å_of_the_moving_H_xyz": "H 0.00 0.00 0.00; O 0.21 -0.93 0.71; O -0.50 0.53 -1.07; In -1.45 -1.48 -0.48; Zn 1.95 -1.62 -0.08; O 0.98 2.45 0.91; In 0.11 2.61 -1.04; O -2.77 -0.36 0.77; In 0.07 -1.09 2.78; O 2.92 -0.28 0.88; Zn 0.71 -1.01 -2.82; O 2.33 -0.79 -1.85; O -0.17 -2.55 -1.84; In 3.03 0.92 -0.79; O -0.69 0.88 3.20", "imaginary_wavenumber_cm⁻¹": 1130}, "end": {"hydrogen_is": "a hydroxyl", "hydrogen": [{"nearest_O_Å": 0.976, "next_O_Å": 2.29, "between_those_O_Å": 2.67, "nearest_O's_metals": "In at 2.11 Å (5 O), In at 2.15 Å (6 O), Zn at 2.17 Å (4 O)", "Bader_charge_e": 0.6}]}, "end_over_the_start_eV": {"r²SCAN": 0.37, "HSE06": 0.33, "DD-PBE0": 0.33, "HISS": 0.31, "HSE06, relaxed": 0.34}, "barrier_eV": {"r²SCAN": 0.9, "HSE06": 0.88, "DD-PBE0": 0.89, "HISS": 0.94, "HSE06, relaxed": 0.89}, "barrier's_range_across_methods": {"eV": 0.05, "percent_of_their_mean": 6}, "zero-point_change_eV": -0.12, "rates": {"100 °C": {"prefactor_THz": 1800.0, "log10_of_the_rate_per_second": {"r²SCAN": 3.1, "HSE06": 3.3, "DD-PBE0": 3.3, "HISS": 2.6, "HSE06, relaxed": 3.2}, "range_in_decades": 0.7, "H's_rate_over_D's": 5.2}, "250 °C": {"prefactor_THz": 460.0, "log10_of_the_rate_per_second": {"r²SCAN": 6.0, "HSE06": 6.1, "DD-PBE0": 6.1, "HISS": 5.6, "HSE06, relaxed": 6.0}, "range_in_decades": 0.5, "H's_rate_over_D's": 2.9}, "400 °C": {"prefactor_THz": 250.0, "log10_of_the_rate_per_second": {"r²SCAN": 7.6, "HSE06": 7.8, "DD-PBE0": 7.7, "HISS": 7.4, "HSE06, relaxed": 7.7}, "range_in_decades": 0.4, "H's_rate_over_D's": 2.3}}}], "notes": ["It also shifts to and from a neighbouring place, over less than 0.2 eV and with too low a barrier back to count as a hop."]}, {"charge": "−1", "start": {"hydrogen_is": "H on metal", "hydrogen": [{"nearest_O_Å": 2.652, "its_metals": "Zn at 1.78 Å (3 O), In at 1.88 Å (5 O)", "Bader_charge_e": -0.43}]}, "search": "83 relaxations at neighbouring places, 49 NEBs and 56 saddles", "ionising": "It can give electrons to the conduction band, as it becomes a hydroxyl. In r²SCAN the lowest such way found has its top 0.66 eV over the start. That is only an upper bound, and has no rate, since the band lies well over its true edge at this k-point. That way is lower than any hop that was found at this charge, so in r²SCAN it would probably ionise first.", "hops": [{"hop": "from H on metal to a hydroxyl", "saddles_on_the_way": 3, "H_moves_Å": [2.39], "film's_change": {"furthest_move": "In by 1.26 Å", "move_over_0.5_Å": "1 In and 5 O", "bonds_broken": "8 In–O and 1 Zn–O", "bonds_made": "6 In–O"}, "saddle": {"its_unstable_mode_moves_most": "H", "hydrogen": [{"nearest_O_Å": 1.487, "its_metals": "Zn at 1.89 Å (3 O), In at 1.99 Å (4 O)", "Bader_charge_e": -0.04}], "atoms_within_3.5_Å_of_the_moving_H_xyz": "H 0.00 0.00 0.00; O -1.28 0.52 -0.56; Zn 0.83 -1.46 0.87; In 1.86 0.63 -0.36; Zn -0.26 -0.89 -2.29; In -2.27 -1.28 0.21; O -0.92 -2.00 1.62; In -0.83 2.71 -0.36; O 1.62 -0.33 -2.34; O -1.04 -2.38 -1.26; O 1.17 2.49 -1.20; O 0.02 2.66 1.55; O 1.47 -1.22 2.66; O 2.71 1.64 1.34; O 1.67 -3.04 0.23", "imaginary_wavenumber_cm⁻¹": 1138}, "end": {"hydrogen_is": "a hydroxyl", "hydrogen": [{"nearest_O_Å": 0.971, "next_O_Å": 2.42, "between_those_O_Å": 3.04, "nearest_O's_metals": "In at 2.22 Å (6 O), In at 2.32 Å (6 O), In at 2.32 Å (6 O)", "Bader_charge_e": 0.52}], "trapped_electrons": {"of_the_highest_filled_level": "In with 4 O has 18% (and gains 0.72 e), Zn with 3 O has 15% (and gains 0.33 e)", "closest_of_those_metals": "In–Zn at 2.53 Å, against 2.85 in the perfect film"}}, "end_over_the_start_eV": {"r²SCAN": -0.17, "HSE06": -0.3, "DD-PBE0": -0.28, "HISS": -0.24, "HSE06, relaxed": -0.33}, "barrier_eV": {"r²SCAN": 0.76, "HSE06": 0.77, "DD-PBE0": 0.78, "HISS": 0.94, "HSE06, relaxed": 0.78}, "barrier's_range_across_methods": {"eV": 0.18, "percent_of_their_mean": 23}, "zero-point_change_eV": -0.03, "rates": {"100 °C": {"prefactor_THz": 9.8, "log10_of_the_rate_per_second": {"r²SCAN": 2.8, "HSE06": 2.6, "DD-PBE0": 2.5, "HISS": 0.3, "HSE06, relaxed": 2.4}, "range_in_decades": 2.5, "H's_rate_over_D's": 2.9}, "250 °C": {"prefactor_THz": 4.7, "log10_of_the_rate_per_second": {"r²SCAN": 5.4, "HSE06": 5.3, "DD-PBE0": 5.2, "HISS": 3.6, "HSE06, relaxed": 5.1}, "range_in_decades": 1.8, "H's_rate_over_D's": 2.0}, "400 °C": {"prefactor_THz": 3.6, "log10_of_the_rate_per_second": {"r²SCAN": 6.9, "HSE06": 6.8, "DD-PBE0": 6.7, "HISS": 5.5, "HSE06, relaxed": 6.7}, "range_in_decades": 1.4, "H's_rate_over_D's": 1.7}}, "notes": ["At the end, in r²SCAN, the highest filled level lies over the conduction edge or within 0.3 eV of it, so in a larger cell the band may take its electrons."]}, {"hop": "from H on metal to a hydroxyl", "saddles_on_the_way": 4, "H_moves_Å": [3.03], "film's_change": {"furthest_move": "In by 1.22 Å", "move_over_0.5_Å": "2 In, 3 O and 1 Zn", "bonds_broken": "6 In–O", "bonds_made": "5 In–O and 1 Zn–O"}, "saddle": {"its_unstable_mode_moves_most": "H", "hydrogen": [{"nearest_O_Å": 1.498, "its_metals": "In at 1.82 Å (4 O), Zn at 1.92 Å (3 O)", "Bader_charge_e": -0.04}], "atoms_within_3.5_Å_of_the_moving_H_xyz": "H 0.00 0.00 0.00; O -0.22 -0.69 1.31; In 0.48 0.79 -1.56; Zn -0.55 -1.83 -0.17; In 1.02 0.24 2.68; O -1.51 2.56 0.29; O 1.55 2.64 -0.43; O -2.37 -2.04 0.43; O 2.92 0.43 1.41; In -2.12 -1.05 2.31; O 0.29 -3.22 -1.01; O -2.83 0.49 -1.89; O 0.15 -0.29 -3.46", "imaginary_wavenumber_cm⁻¹": 618}, "end": {"hydrogen_is": "a hydroxyl", "hydrogen": [{"nearest_O_Å": 0.987, "next_O_Å": 1.9, "between_those_O_Å": 2.88, "nearest_O's_metals": "Zn at 2.06 Å (3 O), In at 2.15 Å (6 O), In at 2.28 Å (6 O)", "Bader_charge_e": 0.61}], "trapped_electrons": {"of_the_highest_filled_level": "In with 4 O has 22% (and gains 0.75 e), Zn with 3 O has 15% (and gains 0.28 e)", "closest_of_those_metals": "In–Zn at 2.59 Å, against 2.85 in the perfect film"}}, "end_over_the_start_eV": {"r²SCAN": -0.45, "HSE06": -0.56, "DD-PBE0": -0.55, "HISS": -0.38, "HSE06, relaxed": -0.57}, "barrier_eV": {"r²SCAN": 0.9, "HSE06": 0.79, "DD-PBE0": 0.81, "HISS": 0.88, "HSE06, relaxed": 0.79}, "barrier's_range_across_methods": {"eV": 0.11, "percent_of_their_mean": 13}, "zero-point_change_eV": -0.03, "rates": {"100 °C": {"prefactor_THz": 32.0, "log10_of_the_rate_per_second": {"HSE06": 2.8, "DD-PBE0": 2.6, "HISS": 1.6, "HSE06, relaxed": 2.8}, "range_in_decades": 1.2, "H's_rate_over_D's": 1.9}, "250 °C": {"prefactor_THz": 23.0, "log10_of_the_rate_per_second": {"HSE06": 5.7, "DD-PBE0": 5.6, "HISS": 4.9, "HSE06, relaxed": 5.7}, "range_in_decades": 0.9, "H's_rate_over_D's": 1.5}, "400 °C": {"prefactor_THz": 19.0, "log10_of_the_rate_per_second": {"HSE06": 7.4, "DD-PBE0": 7.3, "HISS": 6.7, "HSE06, relaxed": 7.4}, "range_in_decades": 0.7, "H's_rate_over_D's": 1.4}}, "notes": ["At the saddle, in r²SCAN, the highest filled level lies over the conduction edge or within 0.3 eV of it, so in a larger cell the band may take its electrons.", "At the end, in r²SCAN, the highest filled level lies over the conduction edge or within 0.3 eV of it, so in a larger cell the band may take its electrons."]}], "notes": ["The search ended while the defect was still finding lower forms, so few of this one's hops were tried."]}], "note_on_the_runs": "A run of rough relaxations has up to four, with the time of all and the steps of the longest.", "run_times": ["rough r²SCAN relaxations of a search, in our DFT code, 14 runs (175 atoms): 65 to 1,078 s each on 8 vCPUs (AMD EPYC, Intel Xeon).", "rough r²SCAN bands, with their saddles and descents, in our DFT code, 59 runs (175 atoms): 138 to 5,435 s each on 8 vCPUs (AMD EPYC, AMD EPYC 9755, Intel Xeon).", "rough r²SCAN bands, with their saddles and descents, in our DFT code, 55 runs (175 atoms): 298 to 8,827 s each on 4 vCPUs (AMD EPYC, Intel Xeon).", "r²SCAN saddle search and single point, in our DFT code, 6 runs (175 atoms): 264 to 751 s each on 8 vCPUs (AMD EPYC, Intel Xeon).", "single points in HSE06, DD-PBE0, HISS, with the search for lower states, in our DFT code, 10 runs (175 atoms): 42 to 110 s each on one H100.", "r²SCAN relaxation and single point, in our DFT code, 5 runs (175 atoms): 302 to 726 s each on 8 vCPUs (AMD EPYC, AMD EPYC 9755, Intel Xeon).", "HSE06 relaxation and single point, in our DFT code, 5 runs (175 atoms): 24 to 35 s each on one H100.", "the whole cell's rough r²SCAN force constants, by finite differences, in our DFT code, 7 runs (175 atoms): 233 to 281 s each on one H100.", "HSE06 saddle search and single point, in our DFT code, 4 runs (175 atoms): 32 to 54 s each on one H100.", "rough r²SCAN relaxations of a search, in our DFT code, 18 runs (175 atoms): 173 to 2,247 s each on 4 vCPUs (AMD EPYC, AMD EPYC 9755, Intel Xeon).", "single points in r²SCAN, HSE06, DD-PBE0, HISS, with the search for lower states, in our DFT code, 2 runs (175 atoms): 48 to 49 s each on one H100."]}